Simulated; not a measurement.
{"series": "Guests put into the same voids of amorphous Hf₄₁Si₁₁N₄₈, in which only the guest changes", "guest": "Nb", "host": "amorphous Hf₄₁Si₁₁N₄₈", "what": "One extra Nb atom, put in turn into each cell's roomiest void and the roomiest that lies 4.5 Å or more from that, and the lowest way that was found out of the place in which it comes to rest. That can be the site of a host atom, which it has pushed away. These are single hops, often uphill or with neighbours moving too, and not a path across the film.", "method": "Plane-wave PAW DFT in our DFT code, in neutral cells at the host's own lattice, with a Gaussian smearing of 0.1 eV and no vibrational terms. r²SCAN relaxed the atoms to about 0.025 eV/Å, and ran climbing-image elastic bands to 0.06, at the one k-point (¼, ¼, ¼) and without the program's default test that a top has only one unstable direction. Its energies are single points with a search for lower electronic states, on a shifted 2×2×2 mesh, with a smooth cutoff centred on 510 eV, and are extrapolated to no smearing. PBEsol and RPBE have the same structures, scaled to the host's volume in that functional, with no relaxation or search of their own, so a very low barrier can come out negative. They start from r²SCAN's state, or for a foreign guest from V to Ni afresh, with a moment on it.", "search": "The learned potential PET-MAD-S 1.6 let the guest fall, up to six times, to any lower state that it found within 2 Å or behind a barrier under 0.3 eV. It then pulled it in up to 16 directions until it rested in a well 2 Å or more away, and relaxed up to six of those paths. r²SCAN ran up to four of the lowest. From r²SCAN's start, another learned potential then made bands to up to 32 points around the guest, and r²SCAN ran up to three of the lowest. Where r²SCAN met a lower start, both searches proposed again from there, for up to six rounds in all. r²SCAN's lowest band from the last start that moves the guest 1.8 Å or more is given, with any that ends in a well preferred. In 2 of the voids a like guest's result pointed to a much lower path or site, so its path, or its whole structure with this guest in its place, was tried too, with more rounds from any lower start. ", "definitions": "The solution energy is the cell's with the guest, less the host's and that of an atom of the guest's element. Where the host relaxed to a lower state once the guest was taken out, that state is the reference (host_settled_by_eV). The barrier is the path's top over its start, and the top over the element is the sum of those two. Any settling of the glass along the path counts in its top and end. An element's reference is its crystal, relaxed in each functional: body-centred cubic Nb. A rate is (kT/h) exp(−barrier/kT), with that prefactor assumed, for a guest that is already at the start. It ignores the hop back, and so is no rate of diffusion. Neighbours lie within 0.45 Å of the sum of the two covalent radii. Charges and volumes are Bader's, and are null where the program warned of unstable basins at or beside the guest, and for Be, whose charges proved erratic. Moments are Hirshfeld's, and in a host that is otherwise no magnet a small one on the cell alone may be an artefact. atoms_near lists those within 3.6 Å of the guest, by their x, y and z from it in Å. band is at the one k-point, and gives each image's distance of the guest from its start in Å, and its energy in eV. Of the other bands, an unfinished one was usually stopped as too high, so its top is no saddle, and one to no well ends under 0.05 eV below its top. band's_warnings are the program's own codes. estimated_change_at_a_relaxed_volume_eV comes from the pressures and the bulk modulus, and isn't included in any value.", "lab_check": "This missed its check. It rests on three loose measurements of Cu's activation energy, with a mark of 25% on average. The last probably includes the energy of solution, and our mean top over the element is 58% under it. We found no value that we could use for amorphous Ta–N, Ta–Si–N, Ti–Si–N, W–N or a carbide. In 32 scored cases in metallic glasses the same barrier was on average 53% off, and too low in all. So these single hops' barriers and rates shouldn't be taken for those of long-range diffusion. No solution energy was checked.", "known_errors": "Sites differ, so in nitrides and carbides a case's mean solution energy has a standard error of about 0.24 eV (34% of its typical size), and its mean barrier one of 0.23 eV (18%). In other hosts those are 0.16 eV (26%) and 0.18 eV (16%). A missed path leaves a barrier too high, and a missed site leaves a solution energy too high and usually its barrier too low. A settling of the glass that no run exposed counts as binding, and leaves a solution energy too low. The later rounds of the search lowered the first round's top by over 0.1 eV in 161 of 791 voids. In 5% of hops the motion across the top is chiefly the host's, so the barrier of the guest's own step may differ. In 15 cases, a search twice as hard from another seed moved 90 solution energies by a mean of 0.24 eV (31% of their mean size): 22 down and 14 up by over 0.1 eV, and at worst by 2.0. It moved 88 barriers by a mean of 0.29 eV (22% of their mean size): 22 down and 24 up by over 0.1 eV, and at worst by 2.5. It moved those 15 cases' mean barriers by a mean of 0.16 eV (12% of their mean size). Going from the one k-point to the mesh moved 1309 barriers of voids and vacancies by a mean of 0.05 eV (5% of their mean size), and a 3×3×3 mesh then moved 16 voids' barriers by a mean of 0.02 eV (1% of their mean size). VASP's r²SCAN, on the same structures, differed from 23 barriers by a mean of 0.005 eV (0.5% of their mean size). The test of a top's order left 13 voids' barriers unchanged, 12 of them in metallic glasses. Three more, in trial cells of nitrides, gave no comparison, as the repeat found a lower start. No larger cell was tried.", "the_host": {"cells": "3 periodic cells with no surface, chosen from four or five for a low energy and no strong Bragg peak, though so small a cell can be partly ordered or demixed. Learned potentials quenched them from the melt (NEP89, under 1 GPa, at about 600 K/ps; PET-MAD-S 1.6 at about 300 K/ps), with springs to keep hot anions from pairing. The learned PET-MAD-S 1.6 annealed each briefly and kept whichever of 430 or more local disturbances, swaps of unlike atoms among them, lowered it, and r²SCAN relaxed it to about zero stress. Such a glass can still settle further, and a deposited film can be more porous, less pure or crystalline.", "atoms_in_a_cell": {"Hf": 46, "N": 54, "Si": 12}, "in_r²SCAN_without_spin": {"density_g_cm3": 9.89, "one_cell's_rough_bulk_modulus_GPa": 170, "states_at_the_Fermi_level_per_eV_and_atom": 0.15, "mean_Bader_charges_e": {"Hf": 2.19, "N": -1.85, "Si": -0.09}}}, "over_the_voids": {"solution_energy_eV": {"count": 6, "mean": {"r²SCAN": 0.77, "PBEsol": 0.24, "RPBE": 0.91}, "r²SCAN's_range": [0.37, 1.49], "r²SCAN's_standard_error": 0.17, "methods'_agreement_beyond_0.05_eV": {"on_each_member's_sign": {"agree": 3, "disagree": 2, "too_close_to_tell": 1}, "on_each_pair's_order": {"agree": 11, "disagree": 4}}}, "barrier_eV": {"count": 6, "mean": {"r²SCAN": 1.45, "PBEsol": 1.44, "RPBE": 1.31}, "r²SCAN's_range": [1.2, 2.25], "r²SCAN's_standard_error": 0.16, "methods'_agreement_beyond_0.05_eV": {"on_each_member's_sign": {"agree": 6, "disagree": 0}, "on_each_pair's_order": {"agree": 7, "disagree": 4, "too_close_to_tell": 4}}}, "top_over_the_element_eV": {"count": 6, "mean": {"r²SCAN": 2.21, "PBEsol": 1.68, "RPBE": 2.23}, "r²SCAN's_range": [1.77, 2.68], "r²SCAN's_standard_error": 0.16, "methods'_agreement_beyond_0.05_eV": {"on_each_member's_sign": {"agree": 6, "disagree": 0}, "on_each_pair's_order": {"agree": 10, "disagree": 3, "too_close_to_tell": 2}}}}, "voids": [{"cell": 1, "solution_energy_eV": {"r²SCAN": 0.88, "PBEsol": 0.26, "RPBE": 1.03}, "barrier_eV": {"r²SCAN": 1.2, "PBEsol": 1.55, "RPBE": 0.99}, "top_over_the_element_eV": {"r²SCAN": 2.08, "PBEsol": 1.81, "RPBE": 2.02}, "end_over_start_eV": {"r²SCAN": 0.01, "PBEsol": 0.36, "RPBE": 0.01}, "log10_of_the_hop's_rate_per_s": {"100 °C": {"r²SCAN": -3.3, "PBEsol": -8.0, "RPBE": -0.5, "spread": 7.5}, "400 °C": {"r²SCAN": 4.2, "PBEsol": 1.6, "RPBE": 5.7, "spread": 4.1}}, "in_r²SCAN": {"start's_distance_from_the_void_Å": 0.9, "at_the_start": {"neighbours": {"Hf": {"count": 7, "shortest_Å": 2.75, "mean_Å": 3.11}, "N": {"count": 4, "shortest_Å": 2.19, "mean_Å": 2.24}, "Si": {"count": 1, "shortest_Å": 2.59, "mean_Å": 2.59}}, "charge_e": 1.21, "volume_Å³": 15.4, "moment_μB": 0.0, "atoms_near": "N -1.81 -0.89 -0.87; N 1.96 -0.08 1.07; N -1.19 1.80 -0.67; N 1.17 1.12 -1.58; Si 0.63 -1.67 -1.87; Hf -0.83 0.67 -2.53; Hf 2.85 0.08 -0.83; Hf 0.83 -0.15 2.89; Hf -1.23 2.49 1.34; Hf -1.33 -2.91 -0.14; N -2.35 0.80 2.11; Hf -3.30 -0.22 0.47; Hf 0.56 3.19 -1.08; Si 0.93 -3.07 1.36; N 0.01 1.68 3.09; N 2.41 -1.89 -1.75"}, "host_atoms_displaced_over_1_Å_at_the_start": {}, "rise_in_the_cell's_pressure_on_insertion_GPa": 0.1, "estimated_change_at_a_relaxed_volume_eV": {"solution_energy": 0.0, "barrier": -0.03}, "at_the_top": {"neighbours": {"Hf": {"count": 5, "shortest_Å": 2.82, "mean_Å": 3.05}, "N": {"count": 4, "shortest_Å": 2.14, "mean_Å": 2.32}, "Si": {"count": 2, "shortest_Å": 2.56, "mean_Å": 2.61}}, "charge_e": 1.19, "volume_Å³": 15.5, "moment_μB": 0.2, "cell's_moment_μB": 0.5, "atoms_near": "N 1.26 0.93 1.46; N 1.31 -1.16 -1.32; N 0.32 1.88 -1.36; Si -0.33 -1.46 -2.08; N -2.52 -0.04 -0.56; Si 0.04 -1.98 1.77; Hf 2.09 1.89 -0.21; Hf -1.69 1.30 -1.94; Hf -2.10 -2.05 0.16; Hf 0.10 0.64 3.20; Hf 1.20 -3.13 -0.32; N -0.78 -3.05 -1.34; N -2.13 2.72 -0.36"}, "moving_most_across_the_top": "Hf, 2.8 Å from the guest", "at_the_end": {"neighbours": {"Hf": {"count": 5, "shortest_Å": 2.84, "mean_Å": 3.24}, "N": {"count": 3, "shortest_Å": 2.18, "mean_Å": 2.31}, "Si": {"count": 3, "shortest_Å": 2.53, "mean_Å": 2.58}}, "charge_e": 1.12, "volume_Å³": 15.2, "moment_μB": 0.0}, "jump_Å": 2.58, "neighbours_left_behind": 8, "other_atoms_that_moved_over_1_Å": ["Si 2.0", "Hf 1.8", "Si 1.3"], "band": [[0.0, 0.0], [0.1, 0.15], [0.7, 1.07], [1.1, 1.21], [1.4, 0.96], [1.7, 0.83], [1.8, 0.75], [2.4, 0.21], [2.3, 0.43], [2.5, 0.18], [2.6, -0.03]], "other_bands'_tops_eV": ["1.23", "1.46", "1.50", "1.36 (unfinished)", "1.40 (unfinished)"], "moved_with_spin": false, "rise_in_the_cell's_pressure_from_start_to_top_GPa": 0.97}}, {"cell": 1, "solution_energy_eV": {"r²SCAN": 0.43, "PBEsol": -0.09, "RPBE": 0.47}, "barrier_eV": {"r²SCAN": 1.4, "PBEsol": 1.63, "RPBE": 1.34}, "top_over_the_element_eV": {"r²SCAN": 1.82, "PBEsol": 1.55, "RPBE": 1.81}, "end_over_start_eV": {"r²SCAN": 1.08, "PBEsol": 1.46, "RPBE": 1.03}, "log10_of_the_hop's_rate_per_s": {"100 °C": {"r²SCAN": -6.0, "PBEsol": -9.2, "RPBE": -5.2, "spread": 4.0}, "400 °C": {"r²SCAN": 2.7, "PBEsol": 0.9, "RPBE": 3.1, "spread": 2.2}}, "in_r²SCAN": {"start's_distance_from_the_void_Å": 0.3, "at_the_start": {"neighbours": {"Hf": {"count": 8, "shortest_Å": 2.87, "mean_Å": 3.12}, "N": {"count": 5, "shortest_Å": 2.23, "mean_Å": 2.29}, "Si": {"count": 1, "shortest_Å": 2.52, "mean_Å": 2.52}}, "charge_e": 1.38, "volume_Å³": 13.2, "moment_μB": 0.0, "atoms_near": "N -1.62 -0.70 1.36; N 0.11 -2.11 -0.77; N -1.56 0.36 -1.60; N -0.86 2.10 0.23; N 1.52 0.38 1.82; Si 1.91 0.94 -1.34; Hf 1.06 2.46 1.03; Hf -2.75 0.97 0.24; Hf -0.42 2.11 -1.99; Hf -1.72 -1.67 -1.82; Hf -0.11 -0.11 3.05; Hf 2.22 -2.23 -0.32; Hf -0.59 -3.20 0.93; N 1.08 -2.61 2.16"}, "host_atoms_displaced_over_1_Å_at_the_start": {}, "rise_in_the_cell's_pressure_on_insertion_GPa": 0.79, "estimated_change_at_a_relaxed_volume_eV": {"solution_energy": -0.02, "barrier": -0.05}, "at_the_top": {"neighbours": {"Hf": {"count": 6, "shortest_Å": 2.87, "mean_Å": 3.24}, "N": {"count": 1, "shortest_Å": 2.54, "mean_Å": 2.54}, "Si": {"count": 4, "shortest_Å": 2.5, "mean_Å": 2.65}}, "charge_e": 0.58, "volume_Å³": 18.2, "moment_μB": 0.0, "atoms_near": "Si 0.22 -0.65 -2.41; N -1.39 -2.08 0.43; Si 2.41 -0.86 0.02; Si 0.24 2.53 -0.36; Hf 0.60 -2.55 1.17; Si 1.12 1.53 -2.26; N 0.01 0.12 2.99; Hf 2.04 0.52 2.24; Hf -2.25 2.06 -0.45; Hf -0.57 2.02 2.27; N -3.32 0.34 -0.25"}, "moving_most_across_the_top": "the guest", "at_the_end": {"neighbours": {"Hf": {"count": 6, "shortest_Å": 2.9, "mean_Å": 3.26}, "Si": {"count": 4, "shortest_Å": 2.36, "mean_Å": 2.47}}, "charge_e": 0.25, "volume_Å³": 19.7, "moment_μB": 0.0}, "jump_Å": 2.97, "neighbours_left_behind": 9, "other_atoms_that_moved_over_1_Å": ["Si 2.0"], "band": [[0.0, 0.0], [0.1, 0.11], [0.5, 0.65], [1.0, 0.78], [1.4, 0.83], [1.6, 0.89], [1.8, 1.1], [1.8, 1.04], [2.2, 1.29], [2.7, 1.08], [3.0, 1.02]], "other_bands'_tops_eV": ["1.70 (unfinished)", "1.70 (unfinished)", "1.70 (unfinished)", "1.86 (unfinished)"], "moved_with_spin": false, "rise_in_the_cell's_pressure_from_start_to_top_GPa": 0.78}}, {"cell": 2, "solution_energy_eV": {"r²SCAN": 0.94, "PBEsol": 0.26, "RPBE": 0.92}, "barrier_eV": {"r²SCAN": 1.36, "PBEsol": 1.24, "RPBE": 1.39}, "top_over_the_element_eV": {"r²SCAN": 2.3, "PBEsol": 1.5, "RPBE": 2.31}, "end_over_start_eV": {"r²SCAN": -0.17, "PBEsol": -0.6, "RPBE": -0.25}, "log10_of_the_hop's_rate_per_s": {"100 °C": {"r²SCAN": -5.5, "PBEsol": -3.8, "RPBE": -5.8, "spread": 2.0}, "400 °C": {"r²SCAN": 3.0, "PBEsol": 3.9, "RPBE": 2.8, "spread": 1.1}}, "in_r²SCAN": {"start's_distance_from_the_void_Å": 1.2, "at_the_start": {"neighbours": {"Hf": {"count": 7, "shortest_Å": 2.84, "mean_Å": 3.09}, "N": {"count": 4, "shortest_Å": 2.06, "mean_Å": 2.13}}, "charge_e": 1.25, "volume_Å³": 16.1, "moment_μB": 0.0, "atoms_near": "N 1.26 -1.24 1.05; N -1.51 0.08 1.48; N -1.34 0.27 -1.66; N 1.78 0.75 -1.06; Hf -2.81 -0.35 -0.25; Hf 1.11 2.62 0.00; Hf -0.10 1.51 2.48; Hf 0.44 1.16 -2.73; Hf 3.00 -0.29 0.34; N 2.18 1.48 1.80; Hf -0.06 -1.95 2.55; N -2.56 -2.40 -0.24; N -0.10 -3.46 0.94"}, "host_atoms_displaced_over_1_Å_at_the_start": {"Hf": 1, "N": 1, "Si": 3}, "rise_in_the_cell's_pressure_on_insertion_GPa": 0.15, "estimated_change_at_a_relaxed_volume_eV": {"solution_energy": 0.0, "barrier": -0.01}, "at_the_top": {"neighbours": {"Hf": {"count": 10, "shortest_Å": 2.7, "mean_Å": 3.28}, "N": {"count": 3, "shortest_Å": 2.04, "mean_Å": 2.1}}, "charge_e": 0.99, "volume_Å³": 17.8, "moment_μB": 0.1, "cell's_moment_μB": 0.3, "atoms_near": "N 1.06 -0.94 1.46; N 1.64 1.08 -0.67; N -1.52 0.94 -1.26; Hf -2.59 0.32 0.68; Hf 0.91 2.78 0.60; Hf 2.88 0.04 0.88; N -2.51 -1.68 0.34; Hf 0.49 1.80 -2.50; Hf 0.92 -1.82 -2.56; N -1.19 -2.09 -2.29; N -2.11 0.19 2.71; N 1.98 1.71 2.23; N 0.99 -3.17 -0.97; Hf -1.04 -3.28 -0.47; N 0.19 -0.04 -3.49; Hf -0.21 -1.68 3.09; Hf -1.85 -0.21 -3.04; Hf 1.77 -3.00 0.81; N -0.17 -3.22 1.55"}, "moving_most_across_the_top": "Si, 6.0 Å from the guest", "at_the_end": {"neighbours": {"Hf": {"count": 8, "shortest_Å": 2.9, "mean_Å": 3.26}, "N": {"count": 5, "shortest_Å": 2.02, "mean_Å": 2.22}}, "charge_e": 1.67, "volume_Å³": 14.5, "moment_μB": 0.0}, "jump_Å": 2.0, "neighbours_left_behind": 4, "other_atoms_that_moved_over_1_Å": ["Si 1.3", "N 1.3", "Hf 1.2", "N 1.1", "N 1.1", "Hf 1.1", "Hf 1.0"], "band": [[0.0, 0.0], [0.5, 1.02], [0.8, 1.35], [1.1, 1.24], [1.5, 1.16], [1.5, 1.01], [1.5, 0.94], [1.5, 0.79], [1.6, 0.62], [2.0, -0.18], [2.0, -0.28]], "other_bands'_tops_eV": ["1.81", "2.36", "2.41", "2.09 (unfinished)", "2.63 (unfinished)", "3.22 (unfinished)", "3.35 (unfinished)"], "moved_with_spin": false, "rise_in_the_cell's_pressure_from_start_to_top_GPa": -0.68}}, {"cell": 2, "solution_energy_eV": {"r²SCAN": 1.49, "PBEsol": 1.21, "RPBE": 1.67}, "barrier_eV": {"r²SCAN": 1.2, "PBEsol": 1.2, "RPBE": 1.05}, "top_over_the_element_eV": {"r²SCAN": 2.68, "PBEsol": 2.42, "RPBE": 2.71}, "end_over_start_eV": {"r²SCAN": 0.34, "PBEsol": 0.56, "RPBE": 0.04}, "log10_of_the_hop's_rate_per_s": {"100 °C": {"r²SCAN": -3.3, "PBEsol": -3.4, "RPBE": -1.3, "spread": 2.1}, "400 °C": {"r²SCAN": 4.2, "PBEsol": 4.1, "RPBE": 5.3, "spread": 1.2}}, "in_r²SCAN": {"start's_distance_from_the_void_Å": 0.9, "at_the_start": {"neighbours": {"Hf": {"count": 9, "shortest_Å": 2.66, "mean_Å": 3.26}, "N": {"count": 5, "shortest_Å": 2.22, "mean_Å": 2.37}, "Si": {"count": 1, "shortest_Å": 2.61, "mean_Å": 2.61}}, "charge_e": 0.81, "volume_Å³": 16.8, "moment_μB": 0.0, "atoms_near": "N 0.23 -2.06 0.79; N 1.28 -0.44 -1.78; N -1.42 0.31 -1.74; N 0.55 1.98 -1.10; Si 0.20 0.85 -2.46; Hf 2.13 -1.59 -0.05; Hf -1.71 2.15 -0.36; N -2.40 0.78 1.19; Hf -0.93 0.77 2.70; Hf 2.68 1.25 -1.09; Hf 2.21 1.27 2.12; N -0.44 -2.86 -1.98; Hf 0.86 -1.95 2.79; Hf -2.12 -1.68 -2.26"}, "host_atoms_displaced_over_1_Å_at_the_start": {"N": 1}, "rise_in_the_cell's_pressure_on_insertion_GPa": 0.65, "estimated_change_at_a_relaxed_volume_eV": {"solution_energy": -0.01, "barrier": -0.02}, "at_the_top": {"neighbours": {"Hf": {"count": 8, "shortest_Å": 2.8, "mean_Å": 3.3}, "N": {"count": 4, "shortest_Å": 2.06, "mean_Å": 2.19}, "Si": {"count": 1, "shortest_Å": 2.63, "mean_Å": 2.63}}, "charge_e": 1.36, "volume_Å³": 15.6, "moment_μB": 0.3, "cell's_moment_μB": 0.6, "moment's_size_in_each_method_μB": {"r²SCAN": 0.3, "PBEsol": 0.0, "RPBE": 0.0}, "atoms_near": "N -1.90 0.41 -0.66; N 0.71 1.98 -0.60; N 0.29 -1.74 1.31; N 1.90 -0.44 -1.25; Si 0.72 1.24 -2.21; Hf 2.26 -1.53 0.63; N -0.40 -2.40 -1.41; Hf -1.87 2.35 0.34; Hf -2.22 -1.48 -1.66; Hf 2.91 1.33 -0.48; Hf -0.94 0.97 3.11; Hf -1.07 -3.30 0.62; N -2.69 1.19 1.96; Hf 1.21 -1.85 -2.77"}, "moving_most_across_the_top": "Si, 2.6 Å from the guest", "at_the_end": {"neighbours": {"Hf": {"count": 7, "shortest_Å": 3.05, "mean_Å": 3.2}, "N": {"count": 3, "shortest_Å": 1.99, "mean_Å": 2.01}, "Si": {"count": 1, "shortest_Å": 2.52, "mean_Å": 2.52}}, "charge_e": 1.36, "volume_Å³": 17.0, "moment_μB": 0.0}, "jump_Å": 1.92, "neighbours_left_behind": 7, "other_atoms_that_moved_over_1_Å": ["Si 1.7"], "band": [[0.0, 0.0], [0.1, 0.13], [0.2, 0.46], [0.3, 0.77], [0.4, 0.99], [0.7, 1.18], [0.8, 0.96], [1.0, 0.82], [1.3, 0.76], [1.8, 0.37], [1.9, 0.28]], "other_bands'_tops_eV": ["2.15", "2.47 (unfinished)", "2.50 (unfinished)", "2.53 (unfinished)"], "moved_with_spin": false, "rise_in_the_cell's_pressure_from_start_to_top_GPa": 0.35}}, {"cell": 3, "solution_energy_eV": {"r²SCAN": 0.5, "PBEsol": -0.22, "RPBE": 0.77}, "barrier_eV": {"r²SCAN": 1.27, "PBEsol": 1.39, "RPBE": 1.06}, "top_over_the_element_eV": {"r²SCAN": 1.77, "PBEsol": 1.17, "RPBE": 1.83}, "end_over_start_eV": {"r²SCAN": 0.76, "PBEsol": 0.84, "RPBE": 0.58}, "log10_of_the_hop's_rate_per_s": {"100 °C": {"r²SCAN": -4.2, "PBEsol": -5.9, "RPBE": -1.4, "spread": 4.5}, "400 °C": {"r²SCAN": 3.6, "PBEsol": 2.7, "RPBE": 5.2, "spread": 2.5}}, "in_r²SCAN": {"start's_distance_from_the_void_Å": 0.2, "at_the_start": {"neighbours": {"Hf": {"count": 8, "shortest_Å": 2.76, "mean_Å": 3.19}, "N": {"count": 4, "shortest_Å": 2.08, "mean_Å": 2.24}, "Si": {"count": 1, "shortest_Å": 2.73, "mean_Å": 2.73}}, "charge_e": 1.24, "volume_Å³": 14.8, "moment_μB": 0.0, "cell's_moment_μB": 0.6, "atoms_near": "N 1.08 -0.61 -1.67; N 1.14 -1.36 1.09; N -2.02 -0.17 0.70; N -0.23 1.58 2.12; Si 2.50 0.51 -0.97; Hf 0.77 2.63 0.26; N -0.52 -2.69 -1.17; Hf -0.85 -1.23 -2.69; Hf 2.46 0.25 1.85; Hf -2.27 -2.11 -0.06; Hf 1.80 -2.44 -0.70; Hf -1.60 -0.03 2.72; Si -0.49 2.54 -2.20; N -0.99 1.12 -3.12; N -2.78 -0.63 -2.03; Hf -3.34 1.06 -0.57"}, "host_atoms_displaced_over_1_Å_at_the_start": {}, "rise_in_the_cell's_pressure_on_insertion_GPa": -0.94, "estimated_change_at_a_relaxed_volume_eV": {"solution_energy": -0.03, "barrier": 0.0}, "at_the_top": {"neighbours": {"Hf": {"count": 7, "shortest_Å": 2.75, "mean_Å": 3.16}, "N": {"count": 4, "shortest_Å": 1.94, "mean_Å": 2.25}, "Si": {"count": 1, "shortest_Å": 2.61, "mean_Å": 2.61}}, "charge_e": 1.26, "volume_Å³": 15.5, "moment_μB": 0.0, "atoms_near": "N 0.27 -1.92 -0.04; N -0.66 1.90 1.05; N -2.29 -0.09 -0.24; N -0.26 -0.67 2.39; Si 1.75 0.65 -1.83; Hf -2.08 0.23 1.79; Hf 0.34 2.84 -0.84; N 0.87 -0.58 -2.82; Hf 2.80 1.03 0.66; Hf 1.25 -2.33 -1.70; Hf -2.37 -1.99 -1.00; Hf -0.46 -2.81 1.75; Hf 0.82 2.45 2.47"}, "moving_most_across_the_top": "N, 1.9 Å from the guest", "at_the_end": {"neighbours": {"Hf": {"count": 8, "shortest_Å": 2.87, "mean_Å": 3.15}, "N": {"count": 4, "shortest_Å": 2.06, "mean_Å": 2.22}, "Si": {"count": 1, "shortest_Å": 2.65, "mean_Å": 2.65}}, "charge_e": 1.27, "volume_Å³": 14.9, "moment_μB": 0.0}, "jump_Å": 2.19, "neighbours_left_behind": 4, "other_atoms_that_moved_over_1_Å": ["Hf 1.5", "N 1.1"], "band": [[0.0, 0.0], [0.1, 0.04], [0.1, 0.19], [0.2, 0.48], [0.6, 1.11], [1.0, 1.27], [1.2, 1.37], [1.4, 1.19], [1.8, 1.18], [2.1, 1.12], [2.2, 0.86]], "other_bands'_tops_eV": ["1.59", "2.05 (unfinished)", "2.32 (unfinished)", "2.38 (unfinished)", "2.51 (unfinished)"], "proposed_paths_that_gave_no_band": 1, "moved_with_spin": false, "rise_in_the_cell's_pressure_from_start_to_top_GPa": 1.96}}, {"cell": 3, "solution_energy_eV": {"r²SCAN": 0.37, "PBEsol": 0.03, "RPBE": 0.62}, "barrier_eV": {"r²SCAN": 2.25, "PBEsol": 1.61, "RPBE": 2.06}, "top_over_the_element_eV": {"r²SCAN": 2.62, "PBEsol": 1.65, "RPBE": 2.68}, "end_over_start_eV": {"r²SCAN": 1.67, "PBEsol": 0.94, "RPBE": 1.47}, "log10_of_the_hop's_rate_per_s": {"100 °C": {"r²SCAN": -17.5, "PBEsol": -8.9, "RPBE": -15.0, "spread": 8.6}, "400 °C": {"r²SCAN": -3.7, "PBEsol": 1.1, "RPBE": -2.3, "spread": 4.8}}, "in_r²SCAN": {"start's_distance_from_the_void_Å": 1.7, "at_the_start": {"neighbours": {"Hf": {"count": 6, "shortest_Å": 2.75, "mean_Å": 3.07}, "N": {"count": 2, "shortest_Å": 2.11, "mean_Å": 2.3}, "Si": {"count": 3, "shortest_Å": 2.51, "mean_Å": 2.74}}, "charge_e": 0.51, "volume_Å³": 18.4, "moment_μB": 0.0, "atoms_near": "N 0.98 -1.42 -1.22; N -0.24 -2.05 1.38; Si 1.48 1.79 -0.95; Si -2.42 0.68 0.30; Hf -0.35 -0.22 2.72; Hf -1.06 1.66 -2.16; Hf -0.89 2.78 0.91; Si 2.65 -1.62 -0.68; Hf 1.54 -0.21 -2.79; Hf 0.06 -3.19 -0.44; Hf -2.42 -1.94 1.06; N 1.94 -0.52 2.64; N -2.77 2.06 -0.72; N 3.54 -0.45 0.24"}, "host_atoms_displaced_over_1_Å_at_the_start": {"Hf": 1, "N": 1, "Si": 1}, "rise_in_the_cell's_pressure_on_insertion_GPa": 0.2, "estimated_change_at_a_relaxed_volume_eV": {"solution_energy": 0.0, "barrier": 0.0}, "at_the_top": {"neighbours": {"Hf": {"count": 7, "shortest_Å": 2.64, "mean_Å": 3.05}, "N": {"count": 4, "shortest_Å": 2.04, "mean_Å": 2.25}}, "charge_e": 1.14, "volume_Å³": 15.7, "moment_μB": 0.3, "cell's_moment_μB": 0.7, "moment's_size_in_each_method_μB": {"r²SCAN": 0.3, "PBEsol": 0.0, "RPBE": 0.0}, "atoms_near": "N 1.90 -0.49 0.56; N -1.84 0.94 -0.86; N -1.04 -1.81 0.91; N 0.74 1.43 -1.84; Hf -0.60 -0.08 -2.57; Hf -0.31 2.75 -0.59; Hf 1.03 -2.32 1.39; N -1.58 -1.68 -1.77; Hf 2.62 0.66 -1.15; Hf -2.85 -0.88 -0.05; Si -1.76 1.56 2.47; N -2.81 0.28 1.96; Si 2.13 2.58 0.90; Hf -1.58 -1.18 2.85; N -1.63 2.81 1.24"}, "moving_most_across_the_top": "the guest", "at_the_end": {"neighbours": {"Hf": {"count": 7, "shortest_Å": 2.56, "mean_Å": 3.04}, "N": {"count": 5, "shortest_Å": 2.07, "mean_Å": 2.24}, "Si": {"count": 1, "shortest_Å": 2.84, "mean_Å": 2.84}}, "charge_e": 1.38, "volume_Å³": 13.8, "moment_μB": 0.0}, "jump_Å": 2.77, "neighbours_left_behind": 6, "other_atoms_that_moved_over_1_Å": [], "band": [[0.0, 0.0], [0.1, 0.26], [0.5, 0.41], [0.7, 0.55], [1.1, 1.18], [1.7, 2.02], [2.2, 2.27], [2.6, 1.87], [2.8, 1.65]], "other_bands'_tops_eV": ["2.28", "2.29", "2.42", "4.21 (unfinished)"], "moved_with_spin": false, "rise_in_the_cell's_pressure_from_start_to_top_GPa": -0.12}}], "run_times": ["a search for paths on the learned potential PET-MAD-S 1.6 (113 atoms): 3,728 s on 16 vCPUs (Intel Xeon).", "r²SCAN relaxations and elastic bands in our DFT code, for a guest in a void, 26 runs (113 atoms): 31 to 256 s each on one H100.", "searches for saddles and their ends with a learned potential, and not DFT, 12 runs (113 atoms): 37 to 159 s each on one shared H100.", "searches for lower electronic states, and single points in r²SCAN, PBEsol and RPBE, in our DFT code, 9 runs (112 to 113 atoms): 42 to 170 s each on one H100.", "a search for paths on the learned potential PET-MAD-S 1.6, 6 runs (113 atoms): 1,182 to 4,702 s each on 4 vCPUs (AMD EPYC, Intel Xeon).", "r²SCAN relaxation of an element's crystal in our DFT code (1 atoms): 9 s on 8 vCPUs (AMD EPYC).", "PBEsol relaxation of an element's crystal in our DFT code (1 atoms): 7 s on 8 vCPUs (AMD EPYC).", "RPBE relaxation of an element's crystal in our DFT code (1 atoms): 6 s on 8 vCPUs (AMD EPYC)."]}